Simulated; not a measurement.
{"formula": "CaFe2Si4O12", "space_group": "C2", "property": "dielectric response", "method": {"name": "r²SCAN+U (U = 2.5 eV on Fe) finite displacements for the vibrations and the Born charges, by forces and Berry phases, and HSE06 perturbation theory for the electronic permittivity, at 0 K, in its magnetic order", "program": "dft", "known_error": "In our tests of this method on magnetic insulators in which HSE06 gave a value, most of them with a U, the electronic permittivity was typically 5% from the measured one (12 crystals, whose mean errors reached 10%), and the static one typically 7% (15, many measured at room temperature, whose mean errors reached 21%)."}, "notes": ["Perturbation theory here doesn't take r²SCAN with spin, so the electronic permittivity is HSE06's, on the same structure.", "The indices and the reflectance, at normal incidence, hold well below the gap and above the vibrations, and the polarisability is by Clausius and Mossotti's relation. A single permittivity is a mean over directions, and the single index and the reflectance follow from the mean electronic permittivity. The principal indices are listed lowest first, and the birefringence is their spread.", "Tensors have x along a and y in the plane of a and b, and a Born tensor is that of the atom at its site's listed position, with a row for each direction of the field. An element's sites are numbered in the structure's order.", "The listed frequencies are harmonic, at Γ and transverse, with each degenerate set given once. Stability away from Γ wasn't calculated.", "The static permittivity is for a cell that keeps its shape, so it leaves out any part from a piezoelectric strain.", "The remaining notes are on the crystal's structure and ground state.", "In our tests on oxides, the gap in r²SCAN with a U missed measured ones by 0.5 eV on average, and was about as often too wide as too narrow.", "r²SCAN+U can choose the wrong magnetic order, or give one to a crystal that really has none."], "structure": {"cell": {"a": 9.658, "b": 8.837, "c": 5.289, "beta": 107.18}, "sites": [["Ca", "2a", 0, -0.001, 0], ["Fe", "2a", 0, 0.5827, 0], ["Fe", "2b", 0, 0.7873, 0.5], ["Si", "4c", 0.2086, 0.2862, 0.0128], ["Si", "4c", 0.2093, 0.1079, 0.5212], ["O", "4c", 0.1142, 0.7794, 0.8913], ["O", "4c", 0.1155, 0.6247, 0.3808], ["O", "4c", 0.1357, 0.9442, 0.4399], ["O", "4c", 0.1453, 0.1783, 0.7508], ["O", "4c", 0.149, 0.4541, 0.9584], ["O", "4c", 0.1499, 0.2014, 0.2384]], "relaxed_in": "r²SCAN+U (U = 2.5 eV on Fe)", "starting_structure": "a calculated one from the Materials Project"}, "values": {"static_permittivity": 8.79, "electronic_permittivity": 3.21, "ionic_permittivity": 5.58, "refractive_index": 1.79, "principal_refractive_indices": [1.771, 1.797, 1.808], "birefringence": 0.037, "reflectance_below_the_gap": 0.08, "electronic_polarisability_Å3_per_formula_unit": 21.8, "static_permittivity_tensor": [[9.69, 0, -0.46], [0, 8.38, 0], [-0.46, 0, 8.3]], "electronic_permittivity_tensor": [[3.26, 0, 0.04], [0, 3.23, 0], [0.04, 0, 3.15]], "born_charges_e": [{"site": "Ca", "mean": 2.42, "tensor": [[2.31, 0, 0], [0, 2.42, 0], [0.06, 0, 2.53]]}, {"site": "Fe1", "mean": 3.5, "tensor": [[3.73, 0, 0.04], [0, 3.49, 0], [0.18, 0, 3.26]]}, {"site": "Fe2", "mean": 3.61, "tensor": [[3.63, 0, -0.13], [0, 3.7, 0], [-0.38, 0, 3.5]]}, {"site": "Si1", "mean": 3.56, "tensor": [[3.53, -0.81, 0.11], [-0.11, 3.84, -0.17], [0.24, 0.05, 3.31]]}, {"site": "Si2", "mean": 3.56, "tensor": [[3.61, 0.74, 0.26], [0.54, 3.34, 0.33], [0.18, 0.17, 3.74]]}, {"site": "O1", "mean": -2.05, "tensor": [[-2.34, -0.35, -0.36], [-0.2, -1.75, 0.11], [-0.29, 0.1, -2.07]]}, {"site": "O2", "mean": -2.0, "tensor": [[-2.37, 0.57, -0.32], [0.61, -1.55, -0.34], [-0.27, -0.33, -2.09]]}, {"site": "O3", "mean": -2.04, "tensor": [[-1.89, -0.98, -0.11], [-0.88, -2.51, -0.09], [-0.06, -0.06, -1.71]]}, {"site": "O4", "mean": -1.88, "tensor": [[-1.64, 0.13, 0.34], [0.02, -1.73, -0.71], [0.27, -0.77, -2.28]]}, {"site": "O5", "mean": -1.98, "tensor": [[-2.17, 1.14, -0.04], [0.98, -2.61, 0.08], [-0.08, 0.13, -1.17]]}, {"site": "O6", "mean": -1.93, "tensor": [[-1.57, -0.4, 0.16], [-0.42, -1.84, 0.67], [0.09, 0.61, -2.38]]}], "infrared_active_frequencies_cm-1": [111, 139, 157, 163, 177, 178, 183, 201, 214, 231, 238, 254, 266, 278, 280, 282, 304, 319, 334, 341, 349, 357, 359, 366, 376, 384, 405, 408, 430, 450, 473, 491, 504, 516, 533, 545, 554, 569, 641, 678, 734, 759, 853, 858, 884, 951, 952, 960, 968, 979, 1023, 1031, 1045, 1054], "permittivity_that_each_adds": [0.5, 0.03, 0.03, 0.07, 0.01, 0.04, 0.0, 0.28, 0.04, 0.04, 0.27, 0.33, 0.14, 0.14, 0.3, 0.1, 0.17, 0.25, 0.1, 0.01, 0.01, 0.24, 0.03, 0.03, 0.12, 0.12, 0.01, 0.06, 0.55, 0.06, 0.25, 0.1, 0.0, 0.05, 0.0, 0.07, 0.05, 0.01, 0.08, 0.0, 0.01, 0.0, 0.03, 0.05, 0.24, 0.13, 0.03, 0.0, 0.13, 0.07, 0.03, 0.0, 0.01, 0.14], "other_optical_frequencies_cm-1": [], "highest_polar_longitudinal_frequency_cm-1": 1164}, "ground_state": {"method": "r²SCAN+U", "program": "dft", "energy_above_hull_meV_per_atom": 21, "magnetic_order": "antiferromagnetic"}, "notes_on_the_results": {"notes": ["Of the 5.58 that the ions add to the mean permittivity, 0.55 comes from the vibration at 430 cm⁻¹ (kinetic energy 64% O and 27% Si) and 0.50 from that at 111 cm⁻¹ (65% Ca, 16% O and 10% Si). The polar vibrations' mean frequency, weighted by what each adds and taken over inverse squares, is 248 cm⁻¹.", "The lowest optical vibration's kinetic energy is 65% Ca, 16% O and 10% Si, and the highest one's 68% O and 32% Si.", "For comparison, the crystal was relaxed again and calculated wholly in PBEsol, with a U of 3.5 eV on Fe. Its volume there is 0.3% larger. Its gap on the k-mesh is then 2.34 eV. That gives a mean electronic permittivity of 3.74 and a static one of 9.88, with the lowest vibration at 107 cm⁻¹. That relaxation, and any run in PBEsol with phonons or Berry phases, count in this record's times, but not in its values."]}, "run_times": {"this_property": ["r²SCAN+U finite-difference Γ-point phonons with their ground state (38 atoms, 45 k-points, spin-polarised): 50 min on 16 vCPUs (Intel Xeon).", "r²SCAN+U single point with Berry-phase polarisation, 58 runs (38 atoms, 72 k-points, spin-polarised): 19 s to 3.0 min each on 16 vCPUs, summing to 67 min.", "HSE06 single point (38 atoms, 12 k-points, spin-polarised): 55 s on 16 vCPUs (Intel Xeon).", "HSE06 DFPT permittivity and Born charges with their ground state (38 atoms, 12 k-points, further k-points of its own for the field's response, spin-polarised): 7.6 min on 32 vCPUs (Intel Xeon).", "PBEsol+U single point (38 atoms, 24 k-points, spin-polarised): 33 s on 4 vCPUs (AMD EPYC).", "PBEsol+U single point (38 atoms, 90 k-points, spin-polarised): 33 s on 16 vCPUs (AMD EPYC).", "PBEsol+U relaxation (38 atoms, 24 k-points, spin-polarised, 6 steps): 26 s on 16 vCPUs (AMD EPYC).", "PBEsol+U single point with band energies, 3 runs (38 atoms, 90 k-points, spin-polarised): from 39 s (bands at 10 k-points) to 70 s (bands at 67 k-points) on 16 vCPUs (AMD EPYC), summing to 2.5 min.", "PBEsol+U DFPT Γ-point phonons, permittivity and Born charges with their ground state (38 atoms, 45 k-points, further k-points of its own for the field's response, spin-polarised): 7.7 min on 16 vCPUs (Intel Xeon).", "Together these used 38 vCPU-hours."]}}